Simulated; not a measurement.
{"formula": "C18H10Br2N2O2S", "space_group": "C2/c", "property": "effective masses", "method": {"name": "r²SCAN+rVV10 without spin–orbit coupling or phonons, as the bare bands' conductivity masses, averaged over each edge's carriers at 300 K", "program": "The DFT code and BoltzTraP2 26.3.1"}, "notes": ["A carrier's mass is the harmonic mean over directions.", "The distance to the next band is the least at one k-point, among the states within 0.1 eV of the edge.", "Coordinates of k are in the reciprocal axes of the conventional cell.", "The remaining notes are on the crystal's structure and ground state.", "In a crystal of molecules, the gap in r²SCAN+rVV10 was typically 35 to 45% narrower than by G₀W₀ in our tests."], "structure": {"cell": {"a": 22.028, "b": 4.904, "c": 17.46, "beta": 123.81}, "sites": [["C", "8f", 0.0146, 0.1995, 0.4411], ["C", "8f", 0.0255, 0.0719, 0.6933], ["C", "8f", 0.0287, -0.0016, 0.3953], ["C", "8f", 0.0956, 0.0531, 0.2372], ["C", "8f", 0.1021, 0.2615, 0.1846], ["C", "8f", 0.1575, 0.0107, 0.8255], ["C", "8f", 0.168, 0.4087, 0.2245], ["C", "8f", 0.221, 0.133, 0.3595], ["C", "8f", 0.2269, 0.3493, 0.3111], ["H", "8f", 0.0566, 0.2587, 0.5112], ["H", "8f", 0.082, 0.0964, 0.93], ["H", "8f", 0.1555, 0.1751, 0.8651], ["H", "8f", 0.1702, 0.4296, 0.6839], ["H", "8f", 0.2229, 0.0346, 0.6582], ["O", "8f", 0.0632, 0.4514, 0.8202], ["N", "8f", 0.0476, 0.3307, 0.0974], ["S", "4e", 0, 0.6983, 0.25], ["Br", "8f", 0.1943, 0.4619, 0.5245]], "relaxed_in": "r²SCAN+rVV10", "starting_structure": "a measured one from the Crystallography Open Database"}, "values": {"electron_mass_mₑ": 6.4, "electron_masses_by_direction_mₑ": {"at 8° from c": 3.5, "at 8° from the normal to the bc plane": 6.6, "along b": 27}, "electron_density_of_states_mass_mₑ": 7.6, "effective_density_of_conduction_states_at_300_K_per_cm3": 5.3e+20, "conduction_bottom_at": "zone-boundary point k = (1, 0, 0)", "distance_to_the_next_conduction_band_eV": 0.0, "hole_mass_mₑ": 3.6, "hole_masses_by_direction_mₑ": {"at 8° from [101]": 2.4, "along b": 2.6, "at 8° from [10−1]": 33}, "hole_density_of_states_mass_mₑ": 4.4, "effective_density_of_valence_states_at_300_K_per_cm3": 2.3e+20, "valence_top_at": "zone-boundary point k = (0.5, 0.5, −0.5)", "distance_to_the_next_valence_band_eV": 0.0}, "ground_state": {"method": "r²SCAN+rVV10", "program": "dft", "energy_above_hull_meV_per_atom": 338, "magnetic_order": "none"}, "notes_on_the_results": {"on_the_method": {"known_error": "We have no test on crystals of molecules or on bands as narrow as its electrons' and holes', whose masses depend strongly on the functional, and whose real carriers often hop as small polarons."}}, "run_times": {"this_property": ["r²SCAN+rVV10 single point with band energies, 6 runs (70 atoms, 12 k-points): from 38 s (bands at 26 k-points) to 3.1 min (bands at 320 k-points) on 16 vCPUs (Intel Xeon), summing to 12 min.", "BoltzTraP2, band interpolation and Boltzmann transport (70 atoms, 8 bands, 464 irreducible k-points): 13 s on 4 vCPUs (AMD EPYC).", "Together these used 3.2 vCPU-hours."]}}